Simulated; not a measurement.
{"formula": "NbP", "space_group": "I4_1md", "property": "dilute substitutional solute", "of": {"solute": "Te"}, "method": {"name": "r²SCAN supercell, relaxed in a fixed cell and corrected for its strain", "program": "dft", "known_error": "In pure non-magnetic metals, plain r²SCAN missed 22 measured heats of solution by 0.13 eV on average and up to 0.5, 32 changes of volume by 0.6 Å³ and up to 3.8, with transition metals' the worst, and 18 bindings with a vacancy by 0.07 eV and up to 0.2, and all three heats at saturation were 0.3 to 0.7 eV too high; no compound was checked."}, "notes": ["One atom of Te took the place of one of P or Nb in a supercell of 48 atoms that repeats every 9.4 Å, and the atoms were relaxed in the fixed cell. Each of two unlike sites was calculated.", "No site between the atoms was calculated. Each relaxation kept its starting symmetry, so a lower form with less would have been missed. Zero-point motion and the entropy of vibrations are left out."], "caution": "Some of these results are doubtful; see the notes after them.", "structure": {"cell": {"a": 3.34, "c": 11.449}, "sites": [["Nb", "4a", 0, 0, 0], ["P", "4a", 0, 0, 0.4171]], "relaxed_in": "r²SCAN", "starting_structure": "a calculated one from the Materials Project"}, "values": {"replaces": "P", "heat_of_solution_from_its_element_eV": 0.78, "chemical_potential_of_the_replaced_atom_for_that_heat_from_its_element_eV": -1.6, "heat_of_solution_at_saturation_eV": 1.43, "change_of_volume_Å3_per_solute_atom": 10.5}, "ground_state": {"method": "r²SCAN", "program": "dft", "energy_above_hull_meV_per_atom": 0, "magnetic_order": "none"}, "notes_on_the_results": {"notes": ["Its heat of solution on P is 0.78 eV, counted from trigonal Te (space group P3_121). That is for the growth of the host that favours the solute most, with a chemical potential, counted from the element at 0 K, of −1.60 eV for P, in equilibrium with solid Nb₅P₃ from the Materials Project. It would be 3.77 eV on Nb, in the growth that favours each. At saturation the heat on P is 1.43 eV, with chemical potentials, counted from the elements at 0 K, of −0.65 eV for Te and −1.60 eV for P, in equilibrium with solid Nb₅P₃ from the Materials Project and solid Nb₄PTe₄ (structure by analogy). The higher that is, the less dissolves.", "Relaxing moves the nearest atoms: 6 Nb by 0.12 Å outwards on average. By the cell's stress and the host's bulk modulus, each atom of Te would swell the crystal by 10.5 Å³, or 66% of a mean atom's volume. For the fixed cell's strain, 0.06 eV has been taken off its energy there. For so large a misfit, larger cells changed the heats by up to 0.2 eV in our tests. No moment was put on the solute.", "Only the neutral solute was calculated. The host's bands only touch or overlap slightly, so the real crystal may have a gap, and a charged solute may then cost less.", "The remaining notes are on the crystal's structure and ground state.", "The ground state's bands, in r²SCAN, touch or overlap only slightly, and that functional can close a real gap."]}, "run_times": {"this_property": ["Choice of a supercell: 3 s on 16 vCPUs (AMD EPYC).", "r²SCAN single point, 7 runs: from 11 s (4 atoms, 2,304 k-points) to 1.7 min (48 atoms, 192 k-points) on 16 vCPUs (AMD EPYC), summing to 5.7 min.", "r²SCAN relaxation in a fixed cell, 4 runs (48 atoms, 3×3×3 k-mesh): from 29 s (4 steps) to 47 s (6 steps) on 16 vCPUs (AMD EPYC), summing to 2.4 min.", "Together these used 2.2 vCPU-hours.", "Its runs, timed or not, include those on the perfect crystal, but not any shared ones behind its elements' energies and its competing phases."]}}